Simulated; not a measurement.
{"formula": "HgRh2Se4", "space_group": "Fd-3m", "property": "point defect", "of": {"defect": "Hg vacancy"}, "method": {"name": "HSE06 supercell at one k-point, with the atoms held where r²SCAN left them after a search in PBEsol, and corrected for its size", "program": "VASP 6.6.1, with our DFT code for the band gap and the permittivities, and pydefect 0.10.1 for the correction"}, "notes": ["Charges from +2 to −2 were calculated, in a supercell of 56 atoms whose images lie 10.7 Å apart. There, at one mean-value k-point, away from Γ, VASP relaxed 23 defect structures with PBEsol, and then, with r²SCAN, the best at each charge that the defect held. A relaxation stops, often at its first step in the second functional, once it is predicted to gain under 4 meV more in the first or 8 meV in the second, and that gain is counted. One that runs out of steps may have up to 50 meV left. The size correction (after Kumagai and Oba) uses a static permittivity of 19.0, from our DFT code's perturbation theory with r²SCAN. That functional gives this crystal a direct gap of only 0.50 eV, so the permittivity is a rough one, from a coarse k-mesh that avoids the points of high symmetry.", "At a charge of 0 or above, the vacancy's holes can bond the anions around it in many ways. So further starting structures brought those anions together, or moved one towards the empty site. The most promising new structures, if any, were also relaxed in r²SCAN, and count where it finds them clearly lower. A still lower one isn't ruled out. This method has missed carriers that trap themselves on low-spin Co in its oxides, so it may miss one on Rh here, and a level near a band edge may in truth be deeper.", "Each charge's spin was chosen at a k-point that splits degenerate levels, and in PBEsol unless another came close there, so a higher one may be the true one."], "caution": "Some of these results are doubtful; see the notes after them.", "values": {"host_band_gap_eV": 0.95}, "structure": {"origin_choice": 2, "cell": {"a": 10.717}, "sites": [["Hg", "8a", 0.125, 0.125, 0.125], ["Rh", "16d", 0.5, 0.5, 0.5], ["Se", "32e", 0.268, 0.268, 0.268]], "relaxed_in": "r²SCAN", "starting_structure": "a calculated one, made by putting other elements into a structure from the Materials Project or the Crystallography Open Database and relaxing it with the learned potential PET-OMat"}, "ground_state": {"method": "r²SCAN", "program": "our DFT code", "energy_above_hull_meV_per_atom": 2, "magnetic_order": "none"}, "notes_on_the_results": {"notes": ["VASP then ran HSE06 on five of the defect's structures and on the perfect cell, with the atoms held. Those are the states that were stable in r²SCAN or might become so, and the hybrid hasn't tested any other charge. The valence-band top is the perfect cell's highest level, moved by r²SCAN's step from its k-point to the true top, and the gap of 1.0 eV is HSE06's by our DFT code. These values leave out spin–orbit coupling, which narrows the ground state's gap by 0.09 eV.", "A carrier is widely spread in the hybrid. In so small a cell its exchange with itself and the size correction then make its level too deep, so that isn't settled. In our tests such acceptors came out 0.15 to 0.35 eV deeper than measured.", "As the Fermi level rises through the gap, the defect's charge goes from 0 to −1, then −2. (0/−1) isn't settled, and came out 0.28 eV above the valence-band top and 0.67 eV below the conduction-band bottom. (−1/−2) isn't settled, and came out 0.42 eV above the valence-band top and 0.53 eV below the conduction-band bottom. No positive state was found to be stable in the gap (though +1 misses by under 0.01 eV).", "Counting from the valence-band top, the study from r²SCAN's energies, in the same gap, has (0/−1) not settled; (−1/−2) at 0.60 eV.", "At a charge of −2, its 4 nearest Se (at first 2.65 Å away) move about 0.1 Å inwards. At a charge of −1, with one unpaired electron and 51% of the atoms' spin on six Se, its 4 nearest Se (at first 2.65 Å away) move about 0.1 Å inwards. At a charge of 0, with two unpaired electrons and 48% of the atoms' spin on six Se, its 4 nearest Se (at first 2.65 Å away) move about 0.1 Å inwards.", "At a charge of 0 and −1 a carrier has a wide orbital, which in so small a cell gains up to 0.11 eV too much by exchange with itself, so it may be bound that much less.", "The remaining notes are on the crystal's structure and ground state.", "In r²SCAN, a gap as narrow as this crystal's is often half the real one, or less."], "on_the_method": {"known_error": "This sort of defect wasn't checked systematically, but donors' levels deeper than 0.1 eV were 0.3 eV from measured ones on average, and anion vacancies' 0.5 eV."}}, "run_times": {"this_property": ["Our DFT code, r²SCAN single point (14 atoms, 3×3×3 k-mesh): 9 s on 4 vCPUs (Intel Xeon).", "Our DFT code, HSE06 single point with band energies (14 atoms, 4×4×4 k-mesh, bands at 2 k-points): 2.0 min on 16 vCPUs (Intel Xeon).", "Our DFT code, HSE06 single point (14 atoms, 4×4×4 k-mesh): 22 s on 16 vCPUs (AMD EPYC).", "Our DFT code, r²SCAN single point with band energies (14 atoms, 4×4×4 k-mesh, bands at 4 k-points): 17 s on 4 vCPUs (Intel Xeon).", "Our DFT code, r²SCAN DFPT permittivity and Born charges with their ground state (14 atoms, 3×3×3 k-mesh): 8.6 min on 4 vCPUs (Intel Xeon).", "Our DFT code, r²SCAN DFPT Γ-point phonons with their ground state (14 atoms, 3×3×3 k-mesh): 14 min on 16 vCPUs (Intel Xeon).", "pydefect, finite-size charge corrections, 25 runs: 2 to 3 s each on 4 vCPUs, summing to 53 s.", "Its runs, timed or not, include those on the perfect crystal, and the semilocal search for the defect's structures."]}}